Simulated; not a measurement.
{"formula": "Ba2Au4SnBi3", "space_group": "P-4m2", "property": "Mössbauer parameters", "of": {"nucleus": "119Sn"}, "method": {"name": "r²SCAN+rVV10", "program": "dft", "known_error": "In our tests its isomer shifts missed 27 measured ones by 0.12 mm/s on average, and its splittings were typically a quarter off, and too large for tin(II)."}, "notes": ["The parameters are for atoms at rest. Velocities are for the γ ray of 23.87 keV. The splitting has the sign of eQVzz, for the excited level's tabulated quadrupole moment Q of −132 mb (Stone, IAEA, INDC(NDS)-0833, 2021).", "The isomer shift is against CaSnO₃ or SnO₂, from the density at the nucleus by a straight line that is fitted to the measured shifts of 27 sites. How well it ranks similar crystals hasn't been tested.", "Spin–orbit coupling is left out, which can move the gradients at and beside Au, Sn and Bi. In our tests it moved some heavy elements' by next to nothing, and Bi's in Bi₂Se₃ by over half."], "values": {"sites": {"Sn": {"isomer_shift_mm_per_s": 2.36, "quadrupole_splitting_mm_per_s": 1.1, "Vzz_1e21_V_per_m2": -13.2, "asymmetry": 0, "Vzz_axis": "along c"}}}, "structure": {"cell": {"a": 4.998, "c": 11.168}, "sites": [["Ba", "2g", 0, 0.5, 0.2387], ["Au", "1a", 0, 0, 0], ["Au", "1b", 0.5, 0.5, 0], ["Au", "2g", 0, 0.5, 0.6221], ["Sn", "1c", 0.5, 0.5, 0.5], ["Bi", "1d", 0, 0, 0.5], ["Bi", "2g", 0, 0.5, 0.8719]], "relaxed_in": "r²SCAN+rVV10", "starting_structure": "a calculated one from the Alexandria database"}, "ground_state": {"method": "r²SCAN+rVV10", "program": "dft", "energy_above_hull_meV_per_atom": 26, "magnetic_order": "none"}, "notes_on_the_results": {"notes": ["By Löwdin's projections, Sn's valence shell holds 1.64 s and 2.78 p electrons, of which the p orbital along the axis of Vzz holds 1.06 electrons, and the two across it 0.86 each on average. These counts move charge from anions to cations, so they compare only between sites with like neighbours, and to about 0.03 electron. In our tests such counts followed large changes of a gradient, but not always those of about 10%. In a few test crystals an s electron was worth about +3.6 mm/s of shift, and a p electron −0.4."]}, "run_times": {"this_property": ["r²SCAN+rVV10 single point with electric field gradients, 2 runs (10 atoms): 23 s (648 k-points) and 37 s (1,440 k-points) on 16 vCPUs (AMD EPYC).", "r²SCAN+rVV10 single point (10 atoms, 294 k-points): 64 s on 4 vCPUs (Intel Xeon).", "Together these used 20 vCPU-minutes."]}}